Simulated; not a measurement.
{"formula": "TaF5", "space_group": "Pnma", "property": "relaxed structure and formation energy", "method": {"name": "r²SCAN+rVV10", "program": "dft", "known_error": "On crystals of molecules or chains in our tests, it missed measured formation enthalpies by 0.07 eV per atom and volumes by 3% on average; but in 131 F-rich crystals, r²SCAN+rVV10, mostly without a U, made every volume smaller than the measured one, by 6% on average. Its competing phases and elements may have used any of our builds. Put on one zero, their energies agreed within 0.13 meV per atom in nine of ten, but about one magnetic run in fifty ended in another state."}, "notes": ["DFT took every step of the relaxation. No distortion of lower symmetry was looked for, except any that an order of spins or orbitals brings, so the crystal may be unstable against one.", "The values with spin–orbit coupling rest on a further run, with no atom moved. All the others leave it out.", "The hull is built from a list of measured and predicted phases of these elements, in the same method. Most of those were relaxed by a learned potential and then loosely by DFT, which in a few left the potential's cell as it was.", "In our tests the cohesive energies of 22 transition metals missed by 0.4 eV per atom on average, and a compound carries its elements' errors in proportion.", "A label such as F1 counts that element's sites, in the structure's order.", "The formation energy is relative to bcc Ta and F₂ molecules.", "The gap of a halide in r²SCAN+rVV10 is typically 25 to 35% too narrow, by our tests."], "caution": "Some of these results are doubtful; see the notes after them.", "structure": {"cell": {"a": 13.38, "b": 5.622, "c": 4.806}, "sites": [["Ta", "4c", 0.0943, 0.25, 0.1776], ["F", "4a", 0, 0, 0], ["F", "4c", 0.1461, 0.25, 0.8172], ["F", "4c", 0.493, 0.25, 0.0552], ["F", "8d", 0.1717, 0.0058, 0.308]], "relaxed_in": "r²SCAN+rVV10", "before_relaxation": {"source": "a guess, made by putting other elements into another crystal's structure, and relaxing or resizing it with learned potentials", "space_group": "P2_12_12_1", "cell": {"a": 5.413, "b": 5.635, "c": 14.187}, "sites": [["Ta", "4a", 0.2348, 0.1247, 0.4035], ["F", "4a", 0.0158, 0.5815, 0.1827], ["F", "4a", 0.0176, 0.8068, 0.0124], ["F", "4a", 0.0244, 0.0305, 0.8363], ["F", "4a", 0.1446, 0.876, 0.4829], ["F", "4a", 0.1712, 0.5679, 0.8698]]}}, "values": {"formation_energy_eV_per_atom": -3.472, "energy_above_hull_meV_per_atom": 16, "cohesive_energy_eV_per_atom": 5.6, "band_gap_eV": 6.4, "gap_is_direct": false, "least_direct_gap_eV": 6.43, "density_g_per_cm3": 5.07, "volume_Å3_per_atom": 15.06, "magnetic_order": "none", "formation_energy_with_spin_orbit_eV_per_atom": -3.469, "band_gap_with_spin_orbit_eV": 6.36, "least_direct_gap_with_spin_orbit_eV": 6.39, "dimensions_of_bonding": 1, "is_polar": false, "nearest_neighbours_Å": {"Ta–F": 1.83}, "neighbours": {"Ta": "6 F (2 at 1.83, 2 at 1.87 and 2 at 2.07 Å) [TaF₆ octahedron, uneven bonds, angles 81 to 100°]", "F1": "2 Ta at 2.07 Å (180° apart)", "F2": "1 Ta at 1.87 Å", "F3": "1 Ta at 1.87 Å", "F4": "1 Ta at 1.83 Å"}, "lowest_mixture_of_other_formulas": [{"formula": "TaF4", "space_group": "P2_1/c", "share_of_atoms": 0.833, "formation_energy_eV_per_atom": -3.222, "structure_is_by_analogy": true}, {"formula": "F2", "space_group": "Cmce", "share_of_atoms": 0.167, "formation_energy_eV_per_atom": -0.092, "structure_is_from": "the Materials Project"}], "energy_above_that_mixture_meV_per_atom": -772}, "measured": ["Measured on TaF5 (C2/m): density 5 g/cm³.", "Measured on TaF5 (C2/m): density 5.2 g/cm³.", "Measured on TaF5 (monoclinic, C2/m): density 5.1 g/cm³.", "Measured on TaF5 (C2/m): formation enthalpy -1902 kJ/mol (298 K).", "Measured on TaF5 (C2/m): formation enthalpy -1903 kJ/mol (at 298 K).", "Measured on TaF5 (C2/m): volume 14.23 Å³/atom (diffraction)."], "notes_on_the_results": {"notes": ["The crystal's relaxation began in space group P2_12_12_1 with 24 atoms in the primitive cell, and ended within 0.03 Å of the higher symmetry of space group Pnma.", "Through its 6 F, Ta shares corners with 2 Ta (Ta–F–Ta 180°).", "The strongest bonds, judged by their lengths, form chains, and the shortest contact between those is F–F at 2.72 Å.", "Started from a learned potential's guess instead, DFT ends with 24 of the 24 atoms over 0.15 Å from the places that are given, by up to 1.17 Å for F, in a cell that is strained by up to 13%. That is 66 meV lower for all 24 atoms together, though on another k-mesh.", "The crystal lies 16 meV per atom above another structure of this formula, a measured one (COD 1528377) in space group C2/m. That structure has a formation energy of −3.488 eV per atom and 13.2 Å³ per atom, and is listed with 24 atoms in its primitive cell. On its own mesh of k-points, that structure's gap is 6.3 eV in r²SCAN+rVV10.", "No moments survive from a start with parallel spins.", "The band gap is indirect, from a point near k = (0, 0.33, 0.33) to the zone-boundary point k = (0.5, 0, 0.5). The least direct gap lies at a point near k = (0, 0, 0.33). Here k is in the reciprocal axes of the conventional cell."]}, "run_times": {"relaxation_and_ground_state": ["The learned potential PET-MAD, first guess at the structure, which DFT may not use (24 atoms): 57 s on 4 vCPUs (AMD EPYC).", "r²SCAN+rVV10 single point (24 atoms, 36 k-points, spin-polarised): 10 s on 16 vCPUs (AMD EPYC).", "r²SCAN+rVV10 single point, 2 runs (24 atoms): 10 s (18 k-points) and 28 s (24 k-points, spin-polarised) on 4 vCPUs (AMD EPYC).", "r²SCAN+rVV10 relaxation, 6 runs (24 atoms): from 7 s (18 k-points, 2 steps) to 19 s (36 k-points, 8 steps) on 16 vCPUs (AMD EPYC), summing to 92 s.", "r²SCAN+rVV10 single point with band energies, 2 runs (24 atoms, 24 k-points): 16 s (bands at 45 k-points) and 19 s (bands at 77 k-points) on 16 vCPUs (AMD EPYC).", "r²SCAN+rVV10+SOC single point with band energies (24 atoms, 18 k-points, bands at 16 k-points): 20 s on 16 vCPUs (AMD EPYC).", "Together these used 48 vCPU-minutes."]}}